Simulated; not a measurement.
{"material": "SrGe", "space_group": "Cmcm (63)", "method": "Plane-wave PAW DFT in our DFT code, on a perfect, fully ordered crystal, which may really be disordered, or stable only at another pressure or temperature. The main method, r²SCAN, relaxed it at 0 K within its space group, and searched its primitive cell for a lower electronic or magnetic state. Its Fermi surface is in r²SCAN, PBEsol, LAK (the meta-GGA of Lebeda, Aschebrock and Kümmel), HSE06 and r²SCAN with spin–orbit coupling, all from that structure and any moments, with no further search. Spin–orbit coupling is left out unless it's named. The interpolated bands were cut into sheets at a row of energies, for a thermal mean at 295 K, and Chambers's formula was summed over the electrons' semiclassical orbits on them, without magnetic breakdown. Except in any section on phonons, the scattering isn't calculated. Every state is assumed to have either the same mean free path λ or the same relaxation time, whose size then cancels from the weak-field Hall coefficient.", "definitions": "The Hall tensor R is that of E = (R B) × J, and is negative for electrons. Its mean is a third of its trace. The Hall density is 1/|eR|, from that mean, and counts the carriers only for a single round pocket. ρλ is the resistivity times an equal path, and its mean is that of the mean conductivity. The Hall mobility is the size of the mean R over the mean resistivity, so in an anisotropic metal it mixes directions. It's left out where the anisotropy is extreme, or puts it above the mobility for every choice of axes. The ballistic conductance is per area of the named plane. x lies along a, y in the plane of a and b, and z at right angles to both.", "tests": "Our tests, as shares of a Hall tensor's largest component (or of 0.5e-10 m³/C, if that is more), for assumed scattering: in the main method, finer meshes and sheets moved about 4,000 metals' tensors at 0 K by a median 0.3%, about one in 100 by over 10%, and the worst by 56%. Our own sum over the triangles stands in for the orbits where the usual sheets failed, where ρλ differs over tenfold between directions, or where the tensors at 0 and 295 K lie very far apart. In PBEsol, VASP with BoltzTraP2 repeated 131 cells of up to 8 atoms within a median 2.5% for equal paths and 5% for equal times, though a tenth were over about 20% off, and the worst 73%. The finer settings moved the mean transverse magnetoresistance at 100 T nm by a median 0.3% of itself and up to 20%, where it's over 0.001%. HSE06's k-mesh is twice as coarse as the others', and neither it nor the phonons' meshes were tested.", "lab_check": "Our Hall coefficients missed their lab check, which was fixed beforehand for equal paths. In 15 nonmagnetic compounds at room temperature, two of them silicides and none an aluminide, the main method's differed from the measured ones by a median 59%, with one sign wrong, and 5 of 14 elements' signs were wrong too. For equal times the compounds' differed by 57%, with no sign wrong. With the phonons' own scattering they differed by 39%, with no sign wrong, in the 14 that gave a value. Most of the measurements are of films or were read off figures, and three doubtful ones were left out. Other studies of three of our worst misses, which we looked for only afterwards, differ from those used by up to tenfold and lie nearer to ours, so these figures may overstate our errors up to twofold.", "series": ["The Ge–Sr system: Hall coefficients", "Crystals in Cmcm with 2 Ge and 2 X in the primitive cell: Hall coefficients", "Crystals in Cmcm with 2 Sr and 2 X in the primitive cell: Hall coefficients"], "doubts": ["Some of these results are doubtful; see the notes after them."], "with_the_phonons'_scattering": {"method": "The linearised Boltzmann equation was solved at 295 K, at each functional's own 0 K lattice and without spin–orbit coupling, with harmonic phonons and their couplings from density-functional perturbation theory. It leaves out thermal expansion, anharmonicity, defects and all other scattering. The mean free path is ρλ over the resistivity, averaged over three axes.", "by_method": {"r²SCAN": {"Hall_coefficient_1e-10_m3_C": {"field along a": -12.3, "field along b": 11.5, "field along c": -15.3, "mean": -5.37}, "resistivity_uohm_cm": {"along a": 36.1, "along b": 103.0, "along c": 22.1, "mean": 36.3}, "mean_free_path_nm": 10.9, "Hall_mobility_cm2_V_s": 15.0, "cell_lengths_A": [4.829, 11.389, 4.189]}, "PBEsol": {"Hall_coefficient_1e-10_m3_C": {"field along a": -9.36, "field along b": 12.0, "field along c": -8.53, "mean": -1.95}, "resistivity_uohm_cm": {"along a": 39.0, "along b": 82.9, "along c": 21.3, "mean": 35.5}, "mean_free_path_nm": 8.86, "Hall_mobility_cm2_V_s": 5.5, "cell_lengths_A": [4.761, 11.34, 4.136]}, "RPBE": {"Hall_coefficient_1e-10_m3_C": {"field along a": -13.1, "field along b": 13.2, "field along c": -12.2, "mean": -4.03}, "resistivity_uohm_cm": {"along a": 39.9, "along b": 93.3, "along c": 22.9, "mean": 37.7}, "mean_free_path_nm": 8.79, "Hall_mobility_cm2_V_s": 11.0, "cell_lengths_A": [4.894, 11.674, 4.268]}}, "the_resistivity's_lab_check": "This method missed its lab check. At room temperature the main method differed from the measured phonon-limited resistivities of 10 compounds by a factor of 1.6 on average (7 too low). Studies of one compound can differ by 70%. It differed from 16 less certain values, most of which include defects' resistance, by a factor of 1.9 on average (15 too low)."}, "Hall_coefficient_at_295_K_for_assumed_scattering_1e-10_m3_C": {"r²SCAN": {"equal_mean_free_paths": {"field along a": -19.1, "field along b": 7.84, "field along c": -17.5, "mean": -9.59}, "equal_relaxation_times": {"field along a": -7.42, "field along b": 12.3, "field along c": -9.83, "mean": -1.64}}, "PBEsol": {"equal_mean_free_paths": {"field along a": -15.0, "field along b": 4.53, "field along c": -14.8, "mean": -8.42}, "equal_relaxation_times": {"field along a": -6.77, "field along b": 11.4, "field along c": -9.16, "mean": -1.51}}, "LAK": {"equal_mean_free_paths": {"field along a": -23.7, "field along b": 12.6, "field along c": -21.9, "mean": -11.0}, "equal_relaxation_times": {"field along a": -4.53, "field along b": 21.1, "field along c": -8.14, "mean": 2.8}}, "HSE06": {"equal_mean_free_paths": {"field along a": -20.4, "field along b": 9.32, "field along c": -19.1, "mean": -10.1}, "equal_relaxation_times": {"field along a": -7.98, "field along b": 16.3, "field along c": -10.5, "mean": -0.697}}, "r²SCAN with spin–orbit coupling": {"equal_mean_free_paths": {"field along a": -18.6, "field along b": 7.98, "field along c": -17.7, "mean": -9.44}, "equal_relaxation_times": {"field along a": -7.13, "field along b": 13.0, "field along c": -9.69, "mean": -1.27}}}, "its_mean_for_equal_paths": {"sign": "All 5 methods with a value have it negative, though they share that assumption.", "range_across_methods_1e-10_m3_C": 2.58, "as_percent_of_their_mean_size": 27.0, "equal_times_give_the_opposite_sign_in": ["LAK"]}, "from_that_mean": {"r²SCAN": {"sign": "as of electrons", "Hall_density_1e22_per_cm3": 0.651, "Hall_density_per_atom": 0.187, "Hall_mobility_for_each_nm_of_path_cm2_V_s": 2.33}, "PBEsol": {"sign": "as of electrons", "Hall_density_1e22_per_cm3": 0.741, "Hall_density_per_atom": 0.213, "Hall_mobility_for_each_nm_of_path_cm2_V_s": 2.46}, "HSE06": {"sign": "as of electrons", "Hall_density_1e22_per_cm3": 0.621, "Hall_density_per_atom": 0.179, "Hall_mobility_for_each_nm_of_path_cm2_V_s": 2.31}, "r²SCAN with spin–orbit coupling": {"sign": "as of electrons", "Hall_density_1e22_per_cm3": 0.661, "Hall_density_per_atom": 0.19, "Hall_mobility_for_each_nm_of_path_cm2_V_s": 2.28}}, "by_band_in_r²SCAN_for_equal_paths": {"about": "The bands near the Fermi level, upwards in energy, but for those with next to no part. Two that a screw axis sticks together on a face of the zone count as one.", "bands": [{"percent_of_the_conductivity": 51.8, "part_of_the_mean_Hall_coefficient_1e-10_m3_C": 9.97}, {"percent_of_the_conductivity": 48.2, "part_of_the_mean_Hall_coefficient_1e-10_m3_C": -19.6}]}, "magnetoresistance": {"about": "The rise of the resistivity in a field, in % and to no finer than 0.001, for equal paths. It depends only on the field times the path. A mean is over fields and currents along x, y and z. These values have no lab check.", "transverse_mean": {"r²SCAN": {"100 T nm": 1.1, "1000 T nm": 52.0}, "PBEsol": {"100 T nm": 1.2, "1000 T nm": 47.0}, "LAK": {"100 T nm": 1.2, "1000 T nm": 61.0}, "HSE06": {"100 T nm": 1.2, "1000 T nm": 56.0}, "r²SCAN with spin–orbit coupling": {"100 T nm": 1.4, "1000 T nm": 52.0}}, "longitudinal_mean": {"r²SCAN": {"100 T nm": 0.3, "1000 T nm": 5.9}, "PBEsol": {"100 T nm": 0.39, "1000 T nm": 7.0}, "LAK": {"100 T nm": 0.26, "1000 T nm": 5.6}, "HSE06": {"100 T nm": 0.35, "1000 T nm": 6.5}, "r²SCAN with spin–orbit coupling": {"100 T nm": 0.29, "1000 T nm": 5.8}}, "in_r²SCAN_at_100_T_nm": {"field along x": {"current along x": 0.31, "current along y": 1.1, "current along z": 0.39}, "field along y": {"current along x": 2.5, "current along y": 0.44, "current along z": 1.6}, "field along z": {"current along x": 0.4, "current along y": 0.71, "current along z": 0.15}}}, "Fermi_surface": {"r²SCAN": {"rho_lambda_1e-16_ohm_m2": {"along a": 42.5, "along b": 94.0, "along c": 25.8, "mean": 41.1}, "mean_speed_1e5_m_s": 5.7, "ballistic_conductance_1e15_S_m2": {"(001)": 0.241, "(100)": 0.168, "(010)": 0.0989, "(110)": 0.165, "(101)": 0.22, "(011)": 0.229, "(111)": 0.214}}, "PBEsol": {"rho_lambda_1e-16_ohm_m2": {"along a": 35.9, "along b": 70.7, "along c": 21.9, "mean": 34.2}, "mean_speed_1e5_m_s": 5.28, "ballistic_conductance_1e15_S_m2": {"(001)": 0.286, "(100)": 0.201, "(010)": 0.127, "(110)": 0.199, "(101)": 0.262, "(011)": 0.273, "(111)": 0.255}}, "LAK": {"rho_lambda_1e-16_ohm_m2": {"along a": 49.9, "along b": 111.0, "along c": 30.4, "mean": 48.4}, "mean_speed_1e5_m_s": 5.48, "ballistic_conductance_1e15_S_m2": {"(001)": 0.205, "(100)": 0.144, "(010)": 0.0851, "(110)": 0.141, "(101)": 0.187, "(011)": 0.195, "(111)": 0.182}}, "HSE06": {"rho_lambda_1e-16_ohm_m2": {"along a": 44.3, "along b": 98.3, "along c": 27.7, "mean": 43.6}, "mean_speed_1e5_m_s": 6.32, "ballistic_conductance_1e15_S_m2": {"(001)": 0.225, "(100)": 0.161, "(010)": 0.095, "(110)": 0.158, "(101)": 0.207, "(011)": 0.214, "(111)": 0.202}}, "r²SCAN with spin–orbit coupling": {"rho_lambda_1e-16_ohm_m2": {"along a": 42.6, "along b": 93.9, "along c": 26.0, "mean": 41.3}, "mean_speed_1e5_m_s": 5.67, "ballistic_conductance_1e15_S_m2": {"(001)": 0.239, "(100)": 0.168, "(010)": 0.0988, "(110)": 0.164, "(101)": 0.219, "(011)": 0.228, "(111)": 0.213}}}, "at_0_K": {"Hall_coefficient_1e-10_m3_C": {"r²SCAN": {"equal_mean_free_paths": {"field along a": -19.1, "field along b": 7.83, "field along c": -17.7, "mean": -9.66}, "equal_relaxation_times": {"field along a": -7.38, "field along b": 12.0, "field along c": -10.1, "mean": -1.86}}, "LAK": {"equal_mean_free_paths": {"field along a": -23.9, "field along b": 12.7, "field along c": -21.6, "mean": -10.9}, "equal_relaxation_times": {"field along a": -4.21, "field along b": 21.2, "field along c": -8.71, "mean": 2.77}}, "HSE06": {"equal_mean_free_paths": {"field along a": -20.5, "field along b": 9.32, "field along c": -19.2, "mean": -10.1}, "equal_relaxation_times": {"field along a": -8.0, "field along b": 16.5, "field along c": -10.8, "mean": -0.756}}, "r²SCAN with spin–orbit coupling": {"equal_mean_free_paths": {"field along a": -18.4, "field along b": 7.99, "field along c": -17.9, "mean": -9.45}, "equal_relaxation_times": {"field along a": -7.0, "field along b": 12.7, "field along c": -10.0, "mean": -1.44}}}, "largest_change_of_a_component_with_finer_meshes_and_sheets_in_r²SCAN": {"equal_mean_free_paths": {"1e-10_m3_C": 0.012, "percent_of_the_largest_component": 0.1}, "equal_relaxation_times": {"1e-10_m3_C": 0.041, "percent_of_the_largest_component": 0.3}}}, "copper_calculated_likewise": {"Hall_coefficient_at_295_K_1e-10_m3_C": {"with_the_phonons'_scattering": {"r²SCAN": -0.399, "PBEsol": -0.389, "RPBE": -0.477}, "equal_mean_free_paths": {"r²SCAN": -0.357, "PBEsol": -0.358, "LAK": -0.35, "HSE06": -0.375}, "equal_relaxation_times": {"r²SCAN": -0.452, "PBEsol": -0.453, "LAK": -0.444, "HSE06": -0.472}}, "transverse_magnetoresistance_at_100_T_nm_percent": {"r²SCAN": 0.027, "PBEsol": 0.027, "LAK": 0.027, "HSE06": 0.028}}, "structure_in_r²SCAN": {"conventional_cell": {"lengths_A": [4.8288, 11.3891, 4.1888], "angles_deg": [90.0, 90.0, 90.0]}, "primitive_vectors_A": [[2.4144, -5.6946, 0.0], [2.4144, 5.6946, 0.0], [0.0, 0.0, 4.1888]], "fractional_sites": [["Sr", 0.8636, 0.1364, 0.25], ["Sr", 0.1364, 0.8636, 0.75], ["Ge", 0.5703, 0.4297, 0.25], ["Ge", 0.4297, 0.5703, 0.75]]}, "notes_on_the_results": {"doubts": ["In r²SCAN its ρλ differs 3.6-fold between directions, so a polycrystal's Hall coefficient can lie far from this mean."]}, "run_times": ["r²SCAN relaxation of the crystal, with a search for lower electronic states, in our DFT code (4 atoms): 133 s on 32 vCPUs (Intel Xeon).", "r²SCAN Fermi sheets at 295 K, with their orbits in a magnetic field, in our DFT code (4 atoms): 38 s on 16 vCPUs (AMD EPYC).", "r²SCAN Fermi sheets at 0 K, with their orbits in a magnetic field, in our DFT code, 2 runs (4 atoms): 16 to 121 s each on 16 vCPUs (Intel Xeon).", "PBEsol Fermi sheets at 295 K, with their orbits in a magnetic field, in our DFT code (4 atoms): 53 s on 16 vCPUs (Intel Xeon).", "LAK Fermi sheets at 295 K, with their orbits in a magnetic field, in our DFT code (4 atoms): 59 s on 16 vCPUs (Intel Xeon).", "LAK Fermi sheets at 0 K, with their orbits in a magnetic field, in our DFT code (4 atoms): 32 s on 16 vCPUs (Intel Xeon).", "HSE06 Fermi sheets at 295 K, with their orbits in a magnetic field, in our DFT code (4 atoms): 122 s on 16 vCPUs (Intel Xeon).", "HSE06 Fermi sheets at 0 K, with their orbits in a magnetic field, in our DFT code (4 atoms): 43 s on 16 vCPUs (Intel Xeon).", "r²SCAN with spin–orbit coupling Fermi sheets at 295 K, with their orbits in a magnetic field, in our DFT code (4 atoms): 154 s on 16 vCPUs (Intel Xeon).", "r²SCAN with spin–orbit coupling Fermi sheets at 0 K, with their orbits in a magnetic field, in our DFT code (4 atoms): 76 s on 16 vCPUs (Intel Xeon).", "r²SCAN phonons and their Hall coefficient, in our DFT code (4 atoms): 880 s on 32 vCPUs (AMD EPYC).", "PBEsol relaxation of the crystal, with a search for lower electronic states, in our DFT code (4 atoms): 64 s on 32 vCPUs (Intel Xeon).", "PBEsol phonons and their Hall coefficient, in our DFT code (4 atoms): 883 s on 32 vCPUs (Intel Xeon).", "RPBE relaxation of the crystal, with a search for lower electronic states, in our DFT code (4 atoms): 58 s on 32 vCPUs (AMD EPYC).", "RPBE phonons and their Hall coefficient, in our DFT code (4 atoms): 988 s on 32 vCPUs (AMD EPYC 9755)."]}